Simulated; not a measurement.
{"formula": "FrZnSbTe3", "space_group": "Cmcm", "property": "Mössbauer parameters", "of": {"nucleus": "121Sb"}, "method": {"name": "r²SCAN+rVV10", "program": "dft", "known_error": "In our tests its isomer shifts missed 16 measured ones by 0.5 mm/s on average, and its quadrupole couplings missed 83 measured ones of various elements, three of them Sb's, by 10% in the median."}, "notes": ["The parameters are for atoms at rest. Velocities are for the γ ray of 37.13 keV. The coupling is eQVzz, for the ground level's tabulated quadrupole moment Q of −543 mb (Stone, IAEA, INDC(NDS)-0833, 2021).", "The isomer shift is against InSb, from the density at the nucleus by a straight line that is fitted to the measured shifts of 16 sites. In our tests that line put InSb itself at +0.47 mm/s, and not at zero. How well it ranks similar crystals hasn't been tested.", "Spin–orbit coupling is left out, which can move the gradients at and beside Sb and Te. In our tests it moved some heavy elements' by next to nothing, and Bi's in Bi₂Se₃ by over half.", "The remaining notes are on the crystal's structure and ground state.", "Nearly all the compounds of Fr from which the hull is built are copies of like elements' compounds, so a missing competing phase is likelier than usual."], "caution": "The crystal's structure or ground state is in some doubt; see the notes after the results.", "structure": {"cell": {"a": 4.4, "b": 16.868, "c": 11.648}, "sites": [["Fr", "4c", 0, 0.2592, 0.25], ["Zn", "4c", 0, 0.5469, 0.25], ["Sb", "4a", 0, 0, 0], ["Te", "4c", 0, 0.9513, 0.25], ["Te", "8f", 0, 0.3777, 0.5511]], "relaxed_in": "r²SCAN+rVV10", "starting_structure": "a guess, made by putting other elements into another crystal's structure, with its cell estimated from like compounds, by learned potentials and a fit to DFT's volumes"}, "values": {"sites": {"Sb": {"isomer_shift_mm_per_s": -6.55, "quadrupole_coupling_mm_per_s": -1.09, "Vzz_1e21_V_per_m2": 2.49, "asymmetry": 0.11, "Vzz_axis": "at 28° to its shortest bond (to Te)"}}}, "ground_state": {"method": "r²SCAN+rVV10", "program": "dft", "energy_above_hull_meV_per_atom": 0, "magnetic_order": "none"}, "notes_on_the_results": {"notes": ["By Löwdin's projections, Sb's valence shell holds 1.93 s and 2.67 p electrons, of which the p orbital along the axis of Vzz holds 0.87 electrons, and the two across it 0.90 each on average. These counts move charge from anions to cations, so they compare only between sites with like neighbours, and to about 0.03 electron. In our tests an imbalance of under 0.2 electron followed the gradient poorly. In a few test crystals an s electron was worth about −19 mm/s of shift, and a p electron +1.", "The remaining notes are on the crystal's structure and ground state.", "The ground state's bands, in r²SCAN+rVV10, touch or overlap only slightly, and that functional can close a real gap."]}, "run_times": {"this_property": ["r²SCAN+rVV10 single point with electric field gradients, 2 runs (12 atoms): 34 s (240 k-points) and 51 s (450 k-points) on 16 vCPUs (Intel Xeon).", "r²SCAN+rVV10 single point (12 atoms, 240 k-points): 39 s on 16 vCPUs (Intel Xeon).", "Together these used 33 vCPU-minutes."]}}